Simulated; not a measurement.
{"formula": "ZnF3", "space_group": "Pm-3m", "property": "Bader charges", "method": {"name": "r²SCAN, with Bader's analysis of the density", "program": "our DFT code", "known_error": "In our tests on over 100 crystals, our DFT code's and VASP's mean charges of an element differed by 0.01 e in the median, and by about 0.3 e at most, in perchlorates, where our DFT code's match a calculation with all the electrons."}, "notes": ["A Bader charge is not an oxidation state: in a salt it's usually smaller, and in an alloy it also counts how the atoms share the space.", "Our own script averages the atoms' charges, and gives any maximum of the density on a bond between two like atoms of a non-metal or metalloid to those atoms.", "Electrons between the atoms, as in an electride, count as an atom's unless the density has a maximum there."], "caution": "The crystal's structure or ground state is in some doubt; see the notes after the results.", "values": {"mean_charges_e": {"Zn": 1.8, "F": -0.6}, "mean_basin_volumes_Å3": {"Zn": 7.0, "F": 14.5}}, "structure": {"cell": {"a": 3.795}, "sites": [["Zn", "1a", 0, 0, 0], ["F", "3d", 0.5, 0, 0]], "relaxed_in": "r²SCAN", "starting_structure": "a calculated one from the Alexandria database"}, "ground_state": {"method": "r²SCAN", "program": "our DFT code", "energy_above_hull_meV_per_atom": 117, "magnetic_order": "none"}, "notes_on_the_results": {"notes": ["The basins leave out 7% of the cell, where the density is under 0.001 electrons per bohr³.", "The remaining notes are on the crystal's structure and ground state.", "By the formula's charges, its anions' p bands have holes, which r²SCAN tends to spread too far. A real crystal would probably trap those, on single anions or between two, and so have a gap."]}, "run_times": {"this_property": ["Our DFT code, r²SCAN single point with Bader charges (4 atoms, 4,000 k-points): 9 s on 4 vCPUs (Intel Xeon)."]}}